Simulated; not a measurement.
{"formula": "Ba2TaMoO6", "space_group": "Fm-3m", "property": "altermagnetism and spin splitting", "method": {"name": "r²SCAN+U (U = 2.7 eV on Mo)", "program": "dft", "known_error": "Its classing of a given order agreed with a second analysis for all 137 antiferromagnets in our tests, so it is as sure as the calculated order and structure."}, "notes": ["These values belong to the calculated collinear order, which may well not be the real one, and another order would have others.", "The values leave out spin–orbit coupling.", "The remaining notes are on the crystal's structure and ground state.", "The gap in r²SCAN+U may be too narrow, but a U on Mo or W can also open a gap in a crystal that is really a metal.", "r²SCAN+U can choose the wrong magnetic order, or give one to a crystal that really has none."], "caution": "The crystal's structure or ground state is in some doubt; see the notes after the results.", "structure": {"cell": {"a": 8.233}, "sites": [["Ba", "8c", 0.25, 0.25, 0.25], ["Ta", "4a", 0, 0, 0], ["Mo", "4b", 0.5, 0.5, 0.5], ["O", "24e", 0.242, 0, 0]], "relaxed_in": "r²SCAN+U (U = 2.7 eV on Mo)", "starting_structure": "a calculated one from the Alexandria database"}, "values": {"is_altermagnet": false, "largest_spin_moment_within_a_sphere_μB": 1.68}, "ground_state": {"method": "r²SCAN+U", "program": "dft", "energy_above_hull_meV_per_atom": 0, "magnetic_order": "antiferromagnetic"}, "notes_on_the_results": {"notes": ["In the calculated order, spins are opposed in 2/3 of the Mo–Mo pairs at 5.82 Å and in none at 8.23 Å. The real crystal's pattern can be another.", "It isn't an altermagnet, since a translation takes one spin's atoms to the other's, which makes the two spins' bands the same at every k-point. None of the orders that were searched is one.", "The remaining notes are on the crystal's structure and ground state.", "The lowest calculated mixture of competing phases rests on the fitted energy of Mo, with which that metal's compounds are usually off by 0.1 eV for each of its atoms, and seldom by over 0.3. Alloys and other metal-rich compounds of Mo are left out in r²SCAN+U, and one of them might lower the mixture."]}}